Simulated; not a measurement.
{"formula": "Rb4OTe", "space_group": "Cmcm", "property": "spin–orbit splittings at the band edges", "method": {"name": "r²SCAN with spin–orbit coupling", "program": "dft", "known_error": "In our tests on 11 semiconductors with no atom heavier than tellurium, r²SCAN's split-off energies were typically 5% under the measured ones (in Carrier and Wei, arXiv:cond-mat/0403409), while its gaps are usually too narrow, and its spin splittings have had only one test against measurement (Sakano et al., arXiv:1205.3005)."}, "notes": ["The bands, and so the gap, were made self-consistent with spin–orbit coupling, with no atom moved.", "The crystal has an inversion, which with time reversal keeps every level twofold, so no band's spins are split.", "Coordinates of k are in the reciprocal axes of the conventional cell.", "The remaining notes are on the crystal's structure and ground state.", "The gap in r²SCAN+rVV10 is typically 20 to 30% too narrow, by our tests."], "values": {"r²SCAN_gap_without_the_coupling_eV": 1.49, "r²SCAN_gap_with_the_coupling_eV": 1.49, "valence_top_at": "zone-boundary point k = (0, 1, 0)", "conduction_bottom_at": "Γ", "valence_spin_splitting_meV": 0, "valence_spin_splitting_coefficient_α_eV_Å": 0, "conduction_spin_splitting_meV": 0, "conduction_spin_splitting_coefficient_α_eV_Å": 0}, "structure": {"cell": {"a": 5.694, "b": 18.806, "c": 7.825}, "sites": [["Rb", "4a", 0, 0, 0], ["Rb", "4c", 0, 0.4202, 0.25], ["Rb", "8f", 0, 0.1915, 0.501], ["O", "4c", 0, 0.8952, 0.25], ["Te", "4c", 0, 0.6225, 0.25]], "relaxed_in": "r²SCAN+rVV10", "starting_structure": "a calculated one from the Alexandria database"}, "ground_state": {"method": "r²SCAN+rVV10", "program": "dft", "energy_above_hull_meV_per_atom": 19, "magnetic_order": "none"}, "notes_on_the_results": {"notes": ["Without the coupling, neither edge is a threefold level that lies clear of the other bands, so no split-off energy is given."]}, "run_times": {"this_property": ["r²SCAN single point, 2 runs (12 atoms): 19 s (24 k-points) and 41 s (120 k-points) on 4 vCPUs (Intel Xeon).", "r²SCAN single point with band energies (12 atoms, 24 k-points, bands at 49 k-points): 12 s on 16 vCPUs (Intel Xeon).", "r²SCAN single point with band energies (12 atoms, 24 k-points, bands at 8 k-points): 26 s on 4 vCPUs (Intel Xeon).", "r²SCAN+SOC single point with band energies (12 atoms, 24 k-points, with a search for the band edges over many further k-points): 24 s on 16 vCPUs (Intel Xeon).", "Together these used 15 vCPU-minutes."]}}